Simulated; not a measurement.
{"formula": "Sr3MnN3", "space_group": "Cmcm", "property": "phonon spectrum", "method": {"name": "harmonic phonons by finite displacements in r²SCAN", "program": "The DFT code for the forces and phonopy 4.13 for the interpolation, with our own scripts for the force constants and sums", "known_error": "In our tests of r²SCAN on magnetic insulators, mostly with a U, the highest optical frequency at Γ, without any longitudinal shift, was typically 1% from the measured one and at worst 35% (17 crystals), and the entropy, which lacks the spins' part, up to 22% too low (4)."}, "notes": ["The force constants are from frozen waves at 6 distinct wavevectors, on a superlattice that is at least 10 Å across.", "The LO–TO splitting is from Born charges and ε∞ found by perturbation theory with PBEsol+U, on the crystal as relaxed in PBEsol+U, with a U of 3.9 eV on Mn, so the longitudinal modes and the highest frequency are less sure than the rest.", "The optical frequencies at Γ are without the shift of the longitudinal modes.", "The sums over the modes are given whether or not the crystal survives to each temperature, and leave out anharmonicity, thermal expansion and the spins' part.", "An instability between the calculated wavevectors could be missed, as could a weak one to a uniform strain.", "The Debye temperature is that of a Debye spectrum with the same mean frequency, and can lie far from the usual one, which rests on the sound waves.", "The dispersion's lines are in the reciprocal axes of the conventional cell, and run from Γ up to the wave that doubles the primitive cell. A point with * is interpolated, which is least sure for the lowest branches, and can make a real mode imaginary. At ζ = 0 the longitudinal modes have their shift for that direction.", "Wavevectors q are in the reciprocal axes of the conventional cell. After ≡ comes the shortest equivalent one.", "The remaining notes are on the crystal's structure and ground state.", "r²SCAN can choose the wrong magnetic order, or give one to a crystal that really has none."], "caution": "The crystal's structure or ground state is in some doubt; see the notes after the results.", "structure": {"cell": {"a": 8.698, "b": 10.668, "c": 5.401}, "sites": [["Sr", "4c", 0, 0.1092, 0.25], ["Sr", "8g", 0.2065, 0.383, 0.25], ["Mn", "4c", 0, 0.7028, 0.25], ["N", "4c", 0, 0.8712, 0.25], ["N", "8g", 0.1837, 0.6303, 0.25]], "relaxed_in": "r²SCAN", "starting_structure": "a guess, made by putting other elements into another crystal's structure, and relaxing or resizing it with learned potentials"}, "values": {"has_imaginary_modes": false, "highest_frequency_cm-1": 752, "optical_frequencies_at_gamma_cm-1": [54, 81, 105, 109, 113, 119, 122, 131, 132, 133, 149, 152, 153, 163, 178, 178, 184, 191, 195, 196, 206, 260, 260, 268, 270, 280, 282, 300, 324, 338, 363, 423, 452, 654, 659, 665, 678, 716, 716], "highest_longitudinal_frequency_at_gamma_cm-1": 745, "frequencies_at_zone_boundary_cm-1": {"q = (1, 0, 0) ≡ (0, 1, 0)": [36, 71, 73, 82, 94, 101, 105, 107, 114, 135, 139, 146, 152, 154, 157, 162, 166, 171, 173, 180, 183, 183, 203, 219, 251, 255, 258, 268, 279, 293, 307, 313, 391, 400, 400, 414, 656, 665, 692, 707, 711, 741], "q = (1/2, 1/2, 0)": [56, 59, 68, 79, 99, 100, 118, 120, 121, 121, 122, 130, 136, 136, 148, 165, 165, 173, 184, 184, 193, 194, 231, 232, 259, 260, 262, 269, 273, 288, 312, 313, 354, 362, 432, 438, 659, 660, 689, 704, 711, 748], "q = (0, 0, 1/2)": [71, 71, 72, 72, 77, 77, 109, 109, 126, 126, 143, 143, 146, 146, 161, 161, 171, 171, 186, 186, 201, 201, 227, 227, 273, 273, 299, 299, 309, 309, 344, 344, 356, 356, 445, 445, 656, 656, 663, 663, 714, 714], "q = (1, 0, 1/2)": [77, 77, 102, 102, 105, 105, 119, 119, 123, 123, 146, 146, 152, 152, 155, 155, 173, 173, 177, 177, 197, 197, 208, 208, 270, 270, 306, 306, 311, 311, 334, 334, 389, 389, 411, 411, 676, 676, 681, 681, 716, 716], "q = (1/2, 1/2, 1/2)": [77, 77, 94, 94, 100, 100, 118, 118, 122, 122, 131, 131, 137, 137, 158, 158, 179, 179, 185, 185, 200, 200, 227, 227, 272, 272, 296, 296, 317, 317, 341, 341, 363, 363, 433, 433, 656, 656, 697, 697, 707, 707]}, "dispersion_cm-1": {"(ζ, 0, 0)": {"ζ = 0": [0, 0, 0, 54, 94, 105, 109, 113, 119, 122, 131, 132, 133, 152, 153, 163, 174, 178, 178, 184, 191, 195, 206, 244, 260, 260, 268, 270, 282, 289, 300, 324, 338, 363, 423, 467, 654, 659, 665, 716, 716, 745], "ζ = 1/2*": [46, 51, 78, 78, 95, 107, 108, 113, 123, 124, 125, 131, 139, 140, 150, 166, 168, 181, 182, 186, 191, 201, 204, 228, 257, 262, 263, 270, 273, 289, 308, 316, 352, 372, 429, 443, 653, 672, 675, 710, 710, 752], "ζ = 1": [36, 71, 73, 82, 94, 101, 105, 107, 114, 135, 139, 146, 152, 154, 157, 162, 166, 171, 173, 180, 183, 183, 203, 219, 251, 255, 258, 268, 279, 293, 307, 313, 391, 400, 400, 414, 656, 665, 692, 707, 711, 741]}, "(0, ζ, 0)": {"ζ = 0": [0, 0, 0, 54, 81, 105, 109, 113, 119, 122, 131, 132, 133, 149, 152, 153, 178, 178, 178, 184, 191, 196, 206, 260, 260, 261, 268, 270, 280, 282, 300, 324, 339, 363, 423, 452, 659, 665, 678, 705, 716, 736], "ζ = 1/2*": [32, 44, 56, 83, 92, 95, 107, 115, 116, 120, 130, 135, 145, 148, 152, 161, 165, 179, 180, 182, 187, 188, 210, 245, 259, 260, 261, 263, 277, 289, 304, 319, 365, 383, 410, 435, 658, 664, 692, 698, 714, 738], "ζ = 1": [36, 71, 73, 82, 94, 101, 105, 107, 114, 135, 139, 146, 152, 154, 157, 162, 166, 171, 173, 180, 183, 183, 203, 219, 251, 255, 258, 268, 279, 293, 307, 313, 391, 400, 400, 414, 656, 665, 692, 707, 711, 741]}, "(0, 0, ζ)": {"ζ = 0": [0, 0, 0, 54, 81, 105, 109, 113, 119, 122, 131, 132, 133, 149, 152, 153, 163, 178, 184, 191, 195, 196, 206, 230, 260, 261, 268, 270, 280, 282, 324, 338, 339, 363, 423, 452, 654, 659, 665, 678, 716, 716], "ζ = 1/4*": [36, 42, 60, 79, 86, 97, 100, 112, 114, 124, 126, 136, 151, 154, 155, 156, 176, 179, 179, 189, 193, 202, 204, 236, 271, 271, 280, 280, 295, 296, 333, 343, 344, 361, 431, 451, 654, 659, 662, 672, 715, 715], "ζ = 1/2": [71, 71, 72, 72, 77, 77, 109, 109, 126, 126, 143, 143, 146, 146, 161, 161, 171, 171, 186, 186, 201, 201, 227, 227, 273, 273, 299, 299, 309, 309, 344, 344, 356, 356, 445, 445, 656, 656, 663, 663, 714, 714]}}, "density_of_states": {"bin_width_cm-1": 40, "percent_of_modes": [0, 6, 13, 17, 14, 6, 8, 8, 5, 3, 4, 1, 0, 0, 0, 0, 6, 7, 1]}, "mean_frequency_cm-1": 273, "mean_frequency_by_element_cm-1": {"Sr": 133, "Mn": 296, "N": 405}, "debye_temperature_of_the_mean_frequency_K": 523, "widest_gap_cm-1": 186, "branch_groups": [{"branches": 36, "range_cm-1": [0, 467], "kinetic_energy_percent": {"Sr": 50, "N": 37, "Mn": 13}}, {"branches": 6, "range_cm-1": [653, 752], "kinetic_energy_percent": {"N": 79, "Mn": 20}}], "zero_point_energy_meV_per_atom": 50.7, "vibrational_free_energy_meV_per_atom": {"50 K": 50, "100 K": 48, "200 K": 34, "298 K": 11, "600 K": -98, "1000 K": -300}, "vibrational_entropy_J_per_K_mol_atoms": {"50 K": 2.2, "100 K": 8.0, "200 K": 18.4, "298 K": 26.3, "600 K": 42.1, "1000 K": 54.4}, "isochoric_heat_capacity_J_per_K_mol_atoms": {"50 K": 5.0, "100 K": 11.7, "200 K": 18.2, "298 K": 21.0, "600 K": 23.7, "1000 K": 24.5}, "isochoric_specific_heat_at_298_K_J_per_g_K": 0.408, "mean_on_site_force_constant_N_per_m": {"Sr": 104, "Mn": 417, "N": 164}, "rms_displacement_along_one_axis_at_298_K_Å": {"Sr": 0.089, "Mn": 0.074, "N": 0.094}, "rms_displacement_along_one_axis_at_0_K_Å": {"Sr": 0.041, "Mn": 0.039, "N": 0.062}, "rms_displacement_by_axis_at_298_K_Å": {"Sr": {"a": 0.093, "b": 0.088, "c": 0.084}, "Mn": {"a": 0.079, "b": 0.068, "c": 0.074}, "N": {"a": 0.095, "b": 0.09, "c": 0.097}}}, "ground_state": {"method": "r²SCAN", "program": "dft", "energy_above_hull_meV_per_atom": 16, "magnetic_order": "antiferromagnetic"}, "notes_on_the_results": {"notes": ["The zone's boundary is listed only where a wave doubles the cell. The softest mode there has 64% of its kinetic energy on Sr, 19% on Mn and 17% on N. N moves furthest.", "The forces are those of its calculated antiferromagnetic order at 0 K.", "The remaining notes are on the crystal's structure and ground state.", "The crystal lies 16 meV per atom above another structure of this formula, one from the Materials Project in space group P6_3/m.", "Without a U, the gap in r²SCAN of a compound with moments on an open d shell can be several times too narrow."]}, "run_times": {"this_property": ["r²SCAN single point, 59 runs (spin-polarised): from 25 s (14 atoms, 256 k-points) to 6.0 min (28 atoms, 128 k-points) on 16 vCPUs, summing to 1.8 h.", "PBEsol+U single point, 14 runs (14 atoms, spin-polarised): from 9 s (24 k-points, light settings) to 38 s (48 k-points) on 4 vCPUs, summing to 5.3 min.", "PBEsol+U search for the lowest filling of the orbitals, 2 runs (14 atoms, 3×3×3 k-mesh, spin-polarised, light settings): 9 to 23 s each on 4 vCPUs.", "PBEsol+U relaxation (14 atoms, 90 k-points, spin-polarised, 5 steps): 25 s on 16 vCPUs (Intel Xeon).", "PBEsol+U single point with band energies, 3 runs (14 atoms, 180 k-points, spin-polarised): from 12 s (bands at 19 k-points) to 36 s (bands at 105 k-points) on 16 vCPUs, summing to 62 s.", "PBEsol+U DFPT permittivity and Born charges with their ground state (14 atoms, 180 k-points, further k-points of its own for the field's response, spin-polarised): 58 s on 16 vCPUs (AMD EPYC).", "phonopy, phonon spectrum and thermal properties from given force constants (14 atoms): 3 s on 4 vCPUs (AMD EPYC).", "phonopy, phonon density of states from given force constants (14 atoms): 2 s on 4 vCPUs (AMD EPYC).", "phonopy, phonon dispersion from given force constants (14 atoms): 2 s on 4 vCPUs (AMD EPYC).", "Together these used 30 vCPU-hours."]}}